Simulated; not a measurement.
{"formula": "BaY2CuO5", "space_group": "Pnma", "property": "relaxed structure and ground state", "method": {"name": "RPBE", "program": "dft", "in_general": "The crystal is relaxed with density functional theory in a plane-wave PAW code, using RPBE, a GGA functional, with spin. DFT starts from a learned potential's guess (PET-MAD or PET-OMat) where that lies near the starting structure, and from the starting structure too where the guess goes far. A few collinear magnetic orders are tried wherever a moment survives, and the relaxation keeps the starting symmetry unless such an order lowers it. All this is at 0 K, for perfectly ordered crystals, without zero-point energy, spin–orbit coupling, a Hubbard U or long-range dispersion forces."}, "values": {"volume_Å3_per_atom": 14.48, "density_g_per_cm3": 5.84, "formation_energy_eV_per_atom": -2.516, "band_gap_eV": 0.89, "least_direct_gap_eV": 0.9, "magnetic_order": "antiferromagnetic", "net_spin_moment_μB_per_formula_unit": 0.0, "largest_atomic_spin_moment_μB": 0.55}, "structure": {"cell": {"a": 12.342, "b": 5.748, "c": 7.35}, "sites": [["Ba", "4c", 0.0952, 0.25, 0.0656], ["Y", "4c", 0.2144, 0.25, 0.6105], ["Y", "4c", 0.4269, 0.25, 0.8951], ["Cu", "4c", 0.3382, 0.25, 0.2768], ["O", "4c", 0.4023, 0.25, 0.5863], ["O", "8d", 0.0697, 0.5054, 0.6574], ["O", "8d", 0.2289, 0.0039, 0.3537]], "relaxed_in": "RPBE", "starting_structure": "a measured one from the Crystallography Open Database", "before_relaxation": {"space_group": "Pnma", "cell": {"a": 12.179, "b": 5.659, "c": 7.132}, "sites": [["Ba", "4c", 0.0952, 0.25, 0.0698], ["Y", "4c", 0.2118, 0.25, 0.6163], ["Y", "4c", 0.4261, 0.25, 0.8958], ["Cu", "4c", 0.3406, 0.25, 0.2873], ["O", "4c", 0.3996, 0.25, 0.5801], ["O", "8d", 0.0675, 0.5072, 0.6655], ["O", "8d", 0.2276, 0.0044, 0.3562]]}}, "measured": ["Measured at 293 K: a = 12.179 Å, b = 5.659 Å and c = 7.132 Å (Hsu et al., Acta Crystallographica B, 1996; COD 2101545). The relaxed volume is 6.1% larger. In the measured cell, the relaxed fractional coordinates put every atom within 0.08 Å of its measured place."], "notes_on_the_results": {"notes": ["Relaxed BaY₂CuO₅: space group Pnma, 36 atoms in the primitive cell, 14.48 Å³ per atom, 5.84 g/cm³", "Neighbours: Ba has 11 O at 2.63 to 3.36 Å. Y1 has 7 O at 2.33 to 2.41 Å. Y2 has 7 O at 2.29 to 2.43 Å and 1 Cu at 3.01 Å. Cu has 5 O (2 at 2.01, 2 at 2.04 and 1 at 2.41 Å) and 2 Y at 2.89 and 3.01 Å [CuO₅ square pyramid]. O1 has 2 Y at 2.29 and 2.33 Å, 1 Cu at 2.41 Å and 3 Ba (1 at 2.63 and 2 at 2.88 Å). O2 and O3 have 1 Cu at 2.01 to 2.04 Å, 3 Y at 2.33 to 2.43 Å and 2 Ba at 3.03 to 3.36 Å. The shortest Y–Y distance is 3.35 Å, Ba–Cu 3.38 Å, Ba–Y 3.65 Å and Ba–Ba 3.84 Å.", "Formation energy: −2.516 eV per atom, from bcc Ba (space group Im-3m), hcp Y (space group P6_3/mmc), fcc Cu (space group Fm-3m) and O₂ molecules.", "Magnetism: antiferromagnetic, with no net moment. Spins are opposed in half of the Cu–Cu pairs at 5.15 Å and in all at 5.75 Å. The spins form alternating (011) layers, 4.5 Å apart. The moments within atomic spheres, whose radii are about 0.4 of each atom's shortest bond and so grow with it, are Cu ±0.55, O2 ±0.09, O3 ±0.10 μB.", "This is the lowest state found from 14 collinear starts. On the structure relaxed from parallel spins, rougher runs with fewer k-points give the states these energies in meV per Cu, by the share of Cu–Cu pairs that are opposed: this order (half at 5.15 Å, half at 5.91 Å, none at 6.18 Å and all at 7.35 Å), −15.7; half at 5.15 Å, half at 5.91 Å, none at 6.18 Å and none at 7.35 Å, −15.7; none at 5.15 Å, all at 5.91 Å, all at 6.18 Å and none at 7.35 Å, −11.8; half at 5.15 Å, half at 5.91 Å, half at 6.18 Å and all at 7.35 Å, −11.4; all at 5.15 Å, none at 5.91 Å, all at 6.18 Å and none at 7.35 Å, −9.3; parallel, 0. With the full k-points, and relaxed only where that promised a gain, this state lies 16.1 meV per Cu below parallel spins. Relaxing this order promised next to no gain, so its structure is the one to which the parallel start relaxed. The list leaves out further states, from −11.4 up.", "Band gap (RPBE): 0.89 eV, indirect. The least direct gap is 0.90 eV. That is in the zone of the magnetic cell, which is twice as large as the crystal's primitive cell and folds its bands."]}, "run_times": {"this_calculation": ["The learned potential PET-MAD, first guess at the structure, which DFT may not use (36 atoms): 17 s on 4 vCPUs (AMD EPYC).", "RPBE single point, 9 runs (36 atoms): from 12 s (24 k-points, light settings) to 1.9 min (24 k-points, spin-polarised, light settings) on 4 vCPUs, summing to 7.3 min.", "RPBE single point, 14 runs (spin-polarised): from 11 s (36 atoms, 24 k-points, light settings) to 47 s (36 atoms, 90 k-points) on 16 vCPUs, summing to 6.4 min.", "RPBE relaxation (36 atoms, 40 k-points, spin-polarised, 6 steps): 36 s on 16 vCPUs (Intel Xeon).", "RPBE single point with band energies, 3 runs (72 atoms, 45 k-points, spin-polarised): from 2.9 min (bands at 38 k-points) to 3.2 min (bands at 48 k-points) on 16 vCPUs (Intel Xeon), summing to 9.0 min.", "Together these used 4.8 vCPU-hours."]}}